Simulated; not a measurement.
{"formula": "K3UV2Se6", "space_group": "C2/m", "property": "magnetic ordering temperature, exchange couplings and magnons", "method": {"name": "r²SCAN linear response, with a classical Monte Carlo", "program": "The DFT code and UppASD 6.0.2", "known_error": "On insulators it came within a fifth of the measured ordering temperature for 10 of 16 in our first test, but within a quarter for only 3 of 11 in a second, where it gave 0.5 to 5 times the measured one."}, "notes": ["These values belong to the calculated collinear order, which may well not be the real one, and another order would have others.", "The spins are turned slightly, with all the electrons free to relax, and the energy is mapped on E = −Σ J e·e over pairs of unit vectors, so a positive J favours parallel spins.", "The response is on a k-mesh of 60 points, with 252 empty bands and a smearing of 0.05 eV.", "The Curie–Weiss temperature is much rougher than an ordering temperature, and can have the wrong sign where couplings compete.", "The remaining notes are on the crystal's structure and ground state.", "A partly filled 5f shell has several states in r²SCAN, and a calculation can end in one that is up to 0.1 eV per atom above the lowest, with another gap and another ranking of the magnetic orders.", "The ground state's moments on uranium are the spins alone, without the orbital moments that spin–orbit coupling brings. The real moments on uranium, and their order, may be quite different, or they may vanish.", "r²SCAN puts the filled 5f levels of uranium too high and the empty ones too low, so the real gap may be much wider than r²SCAN's.", "r²SCAN+rVV10 can choose the wrong magnetic order, or give one to a crystal that really has none."], "caution": "Some of these results are doubtful; see the notes after them.", "structure": {"cell": {"a": 6.821, "b": 11.811, "c": 7.878, "beta": 106.83}, "sites": [["K", "2a", 0, 0, 0], ["K", "4g", 0, 0.3367, 0], ["U", "2d", 0, 0.5, 0.5], ["V", "4h", 0, 0.1669, 0.5], ["Se", "4i", 0.2144, 0, 0.6944], ["Se", "8j", 0.2404, 0.3249, 0.6956]], "relaxed_in": "r²SCAN+rVV10", "starting_structure": "a calculated one from the Alexandria database"}, "values": {"curie_temperature_K": null}, "ground_state": {"method": "r²SCAN+rVV10", "program": "dft", "energy_above_hull_meV_per_atom": 0, "magnetic_order": "ferromagnetic", "kind_of_order_is_decided_in_this_method": false}, "notes_on_the_results": {"notes": ["Because of the f moments of U, none of the figures below is given as a value.", "In this calculation it is an insulator. Its spins are U 1.75 and V 2.63 μB, with what they induce around them. Spin–orbit coupling is left out, and the functional describes the f moments of U badly, so what follows may be far from the truth.", "The chief couplings in meV, each with the first atom's number of such neighbours: U–V +32.5 (6 at 3.94 Å); V–V +4.1 (3 at 3.94 Å), +2.7 (3 at 7.88 Å), 0.0 (4 at 7.88 Å).", "All of one atom's couplings add up to: U +189, V +116 meV. The model fades them out between 7 and 14 Å, and each sum is of the faded ones, though the chief couplings are given whole.", "In the model this order is stable against every small turn, so no spiral, canting or other order lies lower.", "In a classical Monte Carlo (UppASD) it orders at 252 K, against 560 K in mean field. In one direction its order has next to no stiffness, since its layers or chains are hardly coupled or since couplings cancel, and a lone layer or chain of such spins never quite orders. So the Monte Carlo's figure is only an estimate: the temperature at which the order spreads across the finite sample that was simulated, or across one of its layers. Whether and where the real crystal orders would depend on its anisotropy and on quantum fluctuations, which are left out. The Curie–Weiss temperature is +465 K for these classical spins.", "Magnons, by UppASD's linear spin-wave theory without anisotropy: their band is 299 meV wide, and the stiffness D of ħω = Dq² is 116 meV Å², the geometric mean of three principal values that run from 6.3 to 500. That is an exchange stiffness A of 1.1 pJ/m.", "With the same couplings, quantum spins that all had one S would have mean-field and Curie–Weiss temperatures (S + 1)/S times as large as these classical ones. But the model's moments differ in size, and if the real spins do too, no such factor holds.", "The remaining notes are on the crystal's structure and ground state.", "The magnetic order is undecided, since an order that lay near or below parallel spins in rougher runs has no final run on this structure."]}, "run_times": {"this_property": ["r²SCAN single point (24 atoms, 32 k-points, spin-polarised, light settings): 39 s on 16 vCPUs (Intel Xeon).", "r²SCAN single point with exchange couplings (24 atoms, 60 k-points, spin-polarised): 45 min on 32 vCPUs (Intel Xeon).", "UppASD, classical Heisenberg Monte Carlo temperature scan with the model's ground state and spin waves (6 spins and 306 couplings per cell, supercells of some thousands of spins): 31 s on 16 vCPUs (Intel Xeon).", "Together these used 24 vCPU-hours."]}}